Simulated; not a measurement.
{"formula": "RbLaMo2O8", "space_group": "P4/nnc", "property": "phonon spectrum", "method": {"name": "harmonic phonons by finite displacements in r²SCAN", "program": "Our DFT code for the forces and phonopy 4.13 for the interpolation, with our own scripts for the force constants and sums", "known_error": "In our tests of r²SCAN on insulators without moments, the highest optical frequency at Γ, without any longitudinal shift, was typically 1.3% from the measured one (91 crystals) and the entropy at 298 K 1.2% (62), with nine in ten within about 6 and 4%, but one soft polar mode was 30% too low."}, "notes": ["The force constants are from frozen waves at 6 distinct wavevectors, on a superlattice that is at least 12 Å across.", "The LO–TO splitting is from Born charges and ε∞ found by perturbation theory in our DFT code with r²SCAN.", "The sums over the modes are given whether or not the crystal survives to each temperature, and leave out anharmonicity and thermal expansion.", "An instability between the calculated wavevectors could be missed, as could a weak one to a uniform strain.", "The Debye temperature is that of a Debye spectrum with the same mean frequency, and can lie far from the usual one, which rests on the sound waves.", "The dispersion's lines are in the reciprocal axes of the conventional cell, and run from Γ up to the wave that doubles the primitive cell. A point with * is interpolated, which is least sure for the lowest branches, and can make a real mode imaginary. At ζ = 0 the longitudinal modes have their shift for that direction.", "The remaining notes are on the crystal's structure and ground state.", "In a wide-gap oxide of Ti, V, Nb, Ta, Mo or W, the gap in r²SCAN is typically 0 to 15% below the measured edge of absorption, by our tests."], "structure": {"origin_choice": 2, "cell": {"a": 6.376, "c": 9.695}, "sites": [["Rb", "2a", 0.25, 0.25, 0.25], ["La", "2b", 0.25, 0.25, 0.75], ["Mo", "4d", 0.25, 0.75, 0], ["O", "16k", 0.0597, 0.6346, 0.1091]], "relaxed_in": "r²SCAN", "starting_structure": "a calculated one from the Materials Project"}, "values": {"has_imaginary_modes": false, "highest_frequency_cm-1": 937, "optical_frequencies_at_gamma_cm-1": [58, 67, 73, 73, 80, 80, 82, 82, 85, 85, 118, 118, 125, 131, 134, 134, 134, 139, 142, 143, 143, 145, 145, 170, 170, 181, 181, 185, 189, 202, 202, 203, 251, 278, 294, 301, 306, 315, 324, 324, 329, 332, 332, 336, 336, 343, 343, 350, 363, 370, 372, 391, 392, 790, 790, 793, 797, 805, 807, 807, 813, 813, 835, 835, 914, 914, 917, 922, 937], "frequencies_at_zone_boundary_cm-1": {"M": [39, 39, 71, 71, 73, 73, 74, 74, 81, 81, 82, 82, 92, 92, 107, 107, 124, 124, 127, 127, 139, 139, 146, 146, 152, 152, 159, 159, 196, 196, 203, 203, 211, 211, 217, 217, 296, 296, 316, 316, 319, 319, 325, 325, 332, 332, 336, 336, 349, 349, 372, 372, 373, 373, 374, 374, 787, 787, 806, 806, 806, 806, 817, 817, 822, 822, 916, 916, 916, 916, 919, 919], "Z": [46, 46, 46, 46, 63, 63, 77, 77, 78, 78, 78, 78, 110, 110, 110, 110, 126, 126, 137, 137, 137, 137, 155, 155, 155, 155, 181, 181, 188, 188, 194, 194, 194, 194, 223, 223, 296, 296, 307, 307, 312, 312, 330, 330, 330, 330, 338, 338, 338, 338, 368, 368, 374, 374, 383, 383, 795, 795, 795, 795, 795, 795, 827, 827, 827, 827, 916, 916, 917, 917, 933, 933], "A": [51, 51, 67, 67, 70, 70, 75, 75, 86, 86, 88, 88, 89, 89, 101, 101, 124, 124, 133, 133, 135, 135, 138, 138, 149, 149, 176, 176, 197, 197, 197, 197, 201, 201, 221, 221, 293, 293, 315, 315, 315, 315, 334, 334, 334, 334, 340, 340, 346, 346, 368, 368, 370, 370, 378, 378, 791, 791, 794, 794, 804, 804, 824, 824, 827, 827, 916, 916, 917, 917, 917, 917], "X": [53, 53, 56, 56, 72, 72, 73, 73, 82, 82, 88, 88, 98, 98, 103, 103, 120, 120, 133, 133, 145, 145, 149, 149, 163, 163, 164, 164, 186, 186, 193, 193, 204, 204, 216, 216, 299, 299, 302, 302, 313, 313, 328, 328, 335, 335, 350, 350, 354, 354, 361, 361, 368, 368, 376, 376, 796, 796, 804, 804, 807, 807, 821, 821, 827, 827, 912, 912, 916, 916, 919, 919], "R": [54, 54, 54, 54, 62, 62, 72, 72, 79, 79, 102, 102, 104, 104, 109, 109, 121, 121, 121, 121, 142, 142, 147, 147, 163, 163, 169, 169, 182, 182, 189, 189, 210, 210, 213, 213, 300, 300, 305, 305, 316, 316, 318, 318, 337, 337, 349, 349, 359, 359, 363, 363, 366, 366, 372, 372, 799, 799, 805, 805, 808, 808, 818, 818, 827, 827, 911, 911, 917, 917, 919, 919]}, "dispersion_cm-1": {"(ζ, 0, 0)": {"ζ = 0": [0, 0, 0, 58, 67, 73, 73, 80, 80, 82, 84, 85, 87, 118, 118, 125, 131, 134, 134, 134, 139, 142, 143, 143, 145, 163, 170, 181, 181, 185, 189, 194, 202, 202, 203, 251, 278, 294, 301, 306, 315, 324, 329, 332, 332, 332, 336, 343, 343, 350, 351, 363, 370, 372, 391, 392, 790, 793, 797, 800, 805, 807, 813, 813, 835, 835, 911, 914, 914, 917, 922, 937], "ζ = 1/4*": [28, 36, 48, 58, 62, 71, 72, 79, 82, 83, 89, 89, 94, 108, 108, 114, 125, 126, 129, 138, 140, 142, 143, 146, 152, 169, 174, 175, 175, 185, 194, 196, 198, 204, 205, 236, 285, 294, 306, 309, 315, 317, 320, 330, 335, 337, 344, 346, 347, 350, 356, 362, 367, 374, 382, 386, 792, 797, 798, 801, 810, 810, 811, 813, 831, 835, 910, 915, 915, 916, 921, 927], "ζ = 1/2": [53, 53, 56, 56, 72, 72, 73, 73, 82, 82, 88, 88, 98, 98, 103, 103, 120, 120, 133, 133, 145, 145, 149, 149, 163, 163, 164, 164, 186, 186, 193, 193, 204, 204, 216, 216, 299, 299, 302, 302, 313, 313, 328, 328, 335, 335, 350, 350, 354, 354, 361, 361, 368, 368, 376, 376, 796, 796, 804, 804, 807, 807, 821, 821, 827, 827, 912, 912, 916, 916, 919, 919]}, "(ζ, ζ, 0)": {"ζ = 0": [0, 0, 0, 58, 67, 73, 73, 80, 80, 82, 84, 85, 87, 118, 118, 125, 131, 134, 134, 134, 139, 142, 143, 143, 145, 163, 170, 181, 181, 185, 189, 194, 202, 202, 203, 251, 278, 294, 301, 306, 315, 324, 329, 332, 332, 332, 336, 343, 343, 350, 351, 363, 370, 372, 391, 392, 790, 793, 797, 800, 805, 807, 813, 813, 835, 835, 911, 914, 914, 917, 922, 937], "ζ = 1/4*": [40, 50, 56, 57, 66, 72, 72, 75, 78, 80, 86, 89, 91, 104, 109, 115, 116, 120, 125, 133, 140, 143, 145, 148, 153, 167, 169, 173, 182, 189, 196, 199, 202, 204, 208, 228, 293, 294, 307, 312, 318, 318, 322, 328, 334, 338, 342, 343, 345, 360, 360, 361, 366, 375, 375, 381, 789, 798, 798, 804, 805, 807, 816, 819, 821, 837, 914, 915, 916, 916, 920, 922], "ζ = 1/2": [39, 39, 71, 71, 73, 73, 74, 74, 81, 81, 82, 82, 92, 92, 107, 107, 124, 124, 127, 127, 139, 139, 146, 146, 152, 152, 159, 159, 196, 196, 203, 203, 211, 211, 217, 217, 296, 296, 316, 316, 319, 319, 325, 325, 332, 332, 336, 336, 349, 349, 372, 372, 373, 373, 374, 374, 787, 787, 806, 806, 806, 806, 817, 817, 822, 822, 916, 916, 916, 916, 919, 919]}, "(0, 0, ζ)": {"ζ = 0": [0, 0, 0, 58, 70, 73, 73, 80, 80, 82, 82, 85, 85, 118, 118, 125, 131, 134, 134, 134, 139, 143, 143, 145, 145, 170, 170, 181, 181, 185, 189, 198, 202, 202, 203, 251, 291, 294, 301, 306, 315, 324, 324, 329, 332, 332, 336, 336, 343, 343, 350, 363, 370, 372, 391, 392, 790, 790, 793, 797, 807, 807, 813, 813, 835, 835, 914, 914, 917, 922, 928, 937], "ζ = 1/4*": [24, 24, 38, 60, 65, 65, 69, 75, 75, 81, 81, 97, 97, 108, 116, 116, 125, 129, 136, 136, 141, 141, 145, 145, 161, 164, 164, 186, 186, 186, 189, 194, 200, 200, 208, 241, 293, 297, 300, 307, 314, 322, 325, 325, 334, 334, 334, 334, 342, 342, 359, 364, 371, 375, 387, 389, 791, 791, 793, 796, 801, 801, 819, 819, 833, 833, 915, 915, 916, 920, 930, 936], "ζ = 1/2": [46, 46, 46, 46, 63, 63, 77, 77, 78, 78, 78, 78, 110, 110, 110, 110, 126, 126, 137, 137, 137, 137, 155, 155, 155, 155, 181, 181, 188, 188, 194, 194, 194, 194, 223, 223, 296, 296, 307, 307, 312, 312, 330, 330, 330, 330, 338, 338, 338, 338, 368, 368, 374, 374, 383, 383, 795, 795, 795, 795, 795, 795, 827, 827, 827, 827, 916, 916, 917, 917, 933, 933]}}, "density_of_states": {"bin_width_cm-1": 50, "percent_of_modes": [2, 16, 15, 12, 5, 3, 15, 10, 0, 0, 0, 0, 0, 0, 0, 4, 10, 0, 8]}, "mean_frequency_cm-1": 347, "mean_frequency_by_element_cm-1": {"Rb": 72, "La": 130, "Mo": 291, "O": 422}, "debye_temperature_of_the_mean_frequency_K": 665, "widest_gap_cm-1": 395, "branch_groups": [{"branches": 36, "range_cm-1": [0, 251], "kinetic_energy_percent": {"O": 45, "Mo": 22, "Rb": 17, "La": 16}}, {"branches": 20, "range_cm-1": [278, 392], "kinetic_energy_percent": {"O": 92}}, {"branches": 10, "range_cm-1": [787, 837], "kinetic_energy_percent": {"O": 78, "Mo": 22}}, {"branches": 6, "range_cm-1": [910, 937], "kinetic_energy_percent": {"O": 94}}], "zero_point_energy_meV_per_atom": 64.5, "vibrational_free_energy_meV_per_atom": {"50 K": 64, "100 K": 61, "200 K": 47, "298 K": 26, "600 K": -77, "1000 K": -268}, "vibrational_entropy_J_per_K_mol_atoms": {"50 K": 2.8, "100 K": 8.3, "200 K": 17.7, "298 K": 24.8, "600 K": 39.6, "1000 K": 51.7}, "isochoric_heat_capacity_J_per_K_mol_atoms": {"50 K": 5.2, "100 K": 10.7, "200 K": 16.3, "298 K": 19.2, "600 K": 22.9, "1000 K": 24.1}, "isochoric_specific_heat_at_298_K_J_per_g_K": 0.423, "mean_on_site_force_constant_N_per_m": {"Rb": 29, "La": 171, "Mo": 956, "O": 244}, "rms_displacement_along_one_axis_at_298_K_Å": {"Rb": 0.141, "La": 0.083, "Mo": 0.087, "O": 0.116}, "rms_displacement_along_one_axis_at_0_K_Å": {"Rb": 0.054, "La": 0.034, "Mo": 0.037, "O": 0.065}, "rms_displacement_by_axis_at_298_K_Å": {"Rb": {"c": 0.165, "perpendicular to c": 0.128}, "La": {"c": 0.082, "perpendicular to c": 0.084}, "Mo": {"c": 0.081, "perpendicular to c": 0.091}, "O": {"c": 0.116, "perpendicular to c": 0.115}}}, "ground_state": {"method": "r²SCAN", "program": "our DFT code", "energy_above_hull_meV_per_atom": 0, "magnetic_order": "none"}, "notes_on_the_results": {"notes": ["The optical frequencies at Γ are without the shift of the longitudinal modes, which takes none above the highest.", "The zone's boundary is listed only where a wave doubles the cell. The softest mode there has 54% of its kinetic energy on Rb, 25% on Mo and 15% on O. Rb moves furthest.", "The remaining notes are on the crystal's structure and ground state.", "An estimate puts this formula's other structure higher. It rests on a stored DFT result in VASP's r²SCAN, shifted by a fit to the scale of our DFT code's r²SCAN. Only the shift depends on a structure that a learned potential relaxed."]}, "run_times": {"this_property": ["Our DFT code, r²SCAN single point (24 atoms, 32 k-points): 17 s on 4 vCPUs (AMD EPYC).", "Our DFT code, r²SCAN single point, 46 runs: from 10 s (24 atoms, 32 k-points) to 25 s (48 atoms, 16 k-points) on 16 vCPUs (AMD EPYC), summing to 14 min.", "Our DFT code, r²SCAN DFPT permittivity and Born charges with their ground state (24 atoms, 36 k-points, further k-points of its own for the field's response): 13 s on 16 vCPUs (AMD EPYC).", "phonopy, phonon spectrum and thermal properties from given force constants (24 atoms): 4 s on 4 vCPUs (AMD EPYC).", "phonopy, phonon density of states from given force constants (24 atoms): 3 s on 4 vCPUs (AMD EPYC).", "phonopy, phonon dispersion from given force constants (24 atoms): 2 s on 4 vCPUs (AMD EPYC).", "Together these used 3.7 vCPU-hours."]}}